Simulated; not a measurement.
{"formula": "Ba14Cu2In4N7", "space_group": "P2/m", "property": "Bader charges", "method": {"name": "r²SCAN+rVV10, with Bader's analysis of the density", "program": "our DFT code", "known_error": "In our tests on over 100 crystals, our DFT code's and VASP's mean charges of an element differed by 0.01 e in the median, and by about 0.3 e at most, in perchlorates, where our DFT code's match a calculation with all the electrons."}, "notes": ["Sites are numbered by element in the order of the structure's list, and are given only where an element's atoms differ by 0.05 e or more.", "A Bader charge is not an oxidation state: in a salt it's usually smaller, and in an alloy it also counts how the atoms share the space.", "Our own script averages the atoms' charges, and gives any maximum of the density on a bond between two like atoms of a non-metal or metalloid to those atoms.", "Electrons between the atoms, as in an electride, count as an atom's unless the density has a maximum there.", "The remaining notes are on the crystal's structure and ground state.", "r²SCAN+rVV10 can give a metal moments that are too large, or that the real one lacks, and can choose the wrong order."], "caution": "The crystal's structure or ground state is in some doubt; see the notes after the results.", "values": {"mean_charges_e": {"Ba": 1.11, "Cu": 0.12, "In": -0.95, "N": -1.72}, "charges_of_unlike_sites_e": {"Ba1": -0.4, "Ba2": 0.85, "Ba3": 1.33, "Ba4": 1.01, "Ba5": 1.23, "Ba6": 1.23, "Ba7": 1.15, "Ba8": 1.22, "Ba9": 1.24, "Ba10": 1.22, "Ba11": 1.19, "Ba12": 1.05, "Cu1": 0.09, "Cu2": 0.1, "Cu3": 0.14, "In1": -0.96, "In2": -1.06, "In3": -0.89, "N1": -1.8, "N2": -1.78, "N3": -1.65, "N4": -1.82, "N5": -1.67, "N6": -1.64}, "mean_basin_volumes_Å3": {"Ba": 31.0, "Cu": 20.4, "In": 44.4, "N": 18.8}}, "structure": {"cell": {"a": 9.206, "b": 8.061, "c": 21.632, "beta": 102.27}, "sites": [["Ba", "1a", 0, 0, 0], ["Ba", "1b", 0, 0.5, 0], ["Ba", "2k", 0, 0.2494, 0.5], ["Ba", "2m", 0.1146, 0, 0.1981], ["Ba", "2m", 0.2463, 0, 0.4116], ["Ba", "2m", 0.3353, 0, 0.5922], ["Ba", "2m", 0.414, 0, 0.7882], ["Ba", "2n", 0.2494, 0.5, 0.4169], ["Ba", "2n", 0.3293, 0.5, 0.591], ["Ba", "4o", 0.0766, 0.2573, 0.6899], ["Ba", "4o", 0.2491, 0.2498, 0.8915], ["Ba", "4o", 0.3395, 0.2667, 0.0865], ["Cu", "1d", 0.5, 0, 0], ["Cu", "1e", 0.5, 0.5, 0], ["Cu", "2l", 0.5, 0.2423, 0.5], ["In", "2n", 0.1436, 0.5, 0.1967], ["In", "2n", 0.4337, 0.5, 0.7794], ["In", "4o", 0.3708, 0.3014, 0.2835], ["N", "2m", 0.0573, 0, 0.6171], ["N", "2m", 0.1482, 0, 0.8051], ["N", "2m", 0.4807, 0, 0.9128], ["N", "2n", 0.047, 0.5, 0.6021], ["N", "2n", 0.2947, 0.5, 0.9945], ["N", "4o", 0.3008, 0.2407, 0.5025]], "relaxed_in": "r²SCAN+rVV10", "starting_structure": "a measured one from the Crystallography Open Database"}, "ground_state": {"method": "r²SCAN+rVV10", "program": "our DFT code", "energy_above_hull_meV_per_atom": 51, "magnetic_order": "antiferromagnetic"}, "notes_on_the_results": {"notes": ["The remaining notes are on the crystal's structure and ground state.", "The ground state's bands, in r²SCAN+rVV10, touch or overlap only slightly, and that functional can close a real gap."]}, "run_times": {"this_property": ["Our DFT code, r²SCAN+rVV10 single point with Bader charges (108 atoms, 36 k-points, spin-polarised): 11 min on 16 vCPUs (Intel Xeon)."]}}